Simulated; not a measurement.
{"formula": "PuSb4O12", "space_group": "Im-3", "property": "orbital make-up of the electronic states", "method": {"name": "r²SCAN+U (U = 1 eV on Pu), with Löwdin's projections of the states", "program": "dft", "known_error": "We haven't tested it with a U on an f shell, and without a U another choice of orbitals often changes a share by 10 to 60% of itself, and typically moves a centre by 0.1 eV, or by 0.3 for an early metal's d and 0.7 for a metal's p."}, "notes": ["The DFT code projects the states on free atoms' orbitals, made orthogonal by Löwdin's method, and our own script averages over energy, so counts and shares are approximate.", "A shell's centre is the mean energy of the middle 80% of its filled states, over all its element's atoms, and its marks are the means around their 10% and 90% points. Its count includes its share of the bonds, so a formally empty shell has one too.", "What a shell has below the lowest energy that is counted, as in the 2s bands of N, O and F, is left out, so its count can be short.", "Energies are from the valence-band top, and states are counted down to −12 eV, or −17 for Sb 5s. A shell may have gaps between its marks, so its centre is a mean and needn't be a level. Weight in a distant band can pull a mark far out, and the centre too.", "The U lowers the filled states of the shell that it acts on and raises the empty ones, so these figures depend on its size.", "In reality the 5f states of Pu are much changed by spin–orbit coupling and by correlation, which are left out, so their figures are only a rough guide.", "The shares of the highest filled and the lowest empty state are means over any states that are degenerate with them. Those within 0.3 eV can differ, since a flatter band nearby can outweigh that state.", "The rest of the states lies in shells that aren't named, such as most elements' outer s, or in no orbital, as between the atoms. Most metals' empty p shells aren't projected on, so their neighbours' counts and shares take in part of that weight.", "The d shell of Pu is wide enough to take in part of the neighbours' states, so its weight in the filled states can be too high.", "These states are calculated without spin–orbit coupling, which would split Sb 5p.", "The remaining notes are on the crystal's structure and ground state.", "r²SCAN+U can choose the wrong magnetic order, or give one to a crystal that really has none."], "caution": "The crystal's structure or ground state is in some doubt; see the notes after the results.", "structure": {"cell": {"a": 7.607}, "sites": [["Pu", "2a", 0, 0, 0], ["Sb", "8c", 0.25, 0.25, 0.25], ["O", "24g", 0, 0.1866, 0.2734]], "relaxed_in": "r²SCAN+U (U = 1 eV on Pu)", "starting_structure": "a calculated one from the Alexandria database"}, "values": {"filled_shells": {"Pu 6d": {"electrons_per_atom": 1.2, "centre_eV": -2.57, "lower_mark_eV": -5.3, "upper_mark_eV": -1.1}, "Pu 5f": {"electrons_per_atom": 4.8, "centre_eV": -0.93, "lower_mark_eV": -1.9, "upper_mark_eV": -0.4}, "Sb 5s": {"electrons_per_atom": 0.7, "centre_eV": -7.9, "lower_mark_eV": -10.2, "upper_mark_eV": -2.9}, "Sb 5p": {"electrons_per_atom": 1.0, "centre_eV": -4.67, "lower_mark_eV": -7.4, "upper_mark_eV": -2.0}, "O 2p": {"electrons_per_atom": 5.0, "centre_eV": -2.07, "lower_mark_eV": -6.0, "upper_mark_eV": -0.4}}, "shares_within_0.3_eV_of_the_valence_band_top_percent": {"O 2p": 93, "Pu 5f": 4, "the rest": 2}, "shares_within_0.3_eV_of_the_conduction_band_bottom_percent": {"Pu 5f": 82, "O 2p": 14, "Sb 5s": 1, "the rest": 3}, "shares_of_the_highest_filled_state_percent": {"O 2p": 96, "Pu 5f": 2, "the rest": 1}, "shares_of_the_lowest_empty_state_percent": {"O 2p": 40, "Sb 5s": 39, "the rest": 20}, "other_spins_edge_below_the_valence_band_top_eV": 0.0, "other_spins_edge_above_the_conduction_band_bottom_eV": 0.0, "top_and_bottom_have_opposite_spins": false}, "ground_state": {"method": "r²SCAN+U", "program": "dft", "energy_above_hull_meV_per_atom": 2, "magnetic_order": "ferromagnetic", "kind_of_order_is_decided_in_this_method": false}, "notes_on_the_results": {"notes": ["The remaining notes are on the crystal's structure and ground state.", "The ground state's moments on plutonium are the spins alone, without the orbital moments that spin–orbit coupling brings. The real moments on plutonium, and their order, may be quite different, or they may vanish.", "The magnetic order is undecided, since the lowest states are too close to rank with confidence.", "The electrons with a U may settle in several states, and this is the lowest that a search found in this cell."]}, "run_times": {"this_property": ["r²SCAN+U single point with density of states (17 atoms, 5×5×5 k-mesh, 11×11×11 k-mesh for the density of states, spin-polarised): 37 s on 16 vCPUs (Intel Xeon)."]}}